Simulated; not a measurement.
{"material": "amorphous Ni₆₀Co₂₄B₁₆", "nominal_atomic_percent": {"B": 16.0, "Co": 24.0, "Ni": 60.0}, "how_its_cells_were_made": "The learned potential PET-OMat-S 1.0 cooled 4 melts of about 100 atoms (starting temperature 2700 to 2800 K) at 74 to 78 K/ps, with its pressure corrected to DFT's, to 45% of their starting temperature, and then to 300 K in a few ps. VASP, in r²SCAN at one k-point, with collinear spin from a ferromagnetic start, then relaxed each glass's atoms and volume at 0 K. So fast a quench leaves more disorder than a real glass has, and the composition may really crystallise or unmix.", "cell": "Number 3 of 4. One cell's values scatter about the glass's.", "atoms_in_the_cell": {"B": 16, "Co": 24, "Ni": 60}, "structure": {"method": "A learned potential's quench, relaxed in r²SCAN by VASP.", "cubic_cell_side_angstrom": 9.989, "positions_angstrom": {"B": [[1.14, 2.34, 4.27], [7.94, 6.13, 0.34], [7.29, 0.1, 0.02], [3.7, 2.68, 8.21], [3.44, 9.68, 8.79], [2.79, 1.56, 1.32], [7.22, 6.76, 6.37], [8.25, 1.76, 4.32], [2.39, 5.66, 6.94], [8.78, 4.2, 7.79], [3.34, 6.56, 2.16], [8.98, 9.38, 2.54], [6.71, 2.58, 9.03], [0.68, 4.76, 2.86], [7.96, 3.18, 1.61], [4.8, 5.37, 2.32]], "Co": [[8.0, 6.14, 8.19], [2.24, 7.29, 0.63], [3.98, 9.47, 4.95], [1.18, 7.22, 7.81], [6.62, 6.56, 2.04], [1.77, 8.97, 4.55], [8.16, 4.92, 5.93], [9.56, 8.22, 4.24], [4.72, 3.37, 6.23], [3.27, 8.5, 2.87], [5.79, 5.52, 5.71], [0.07, 0.7, 3.84], [8.65, 1.28, 2.02], [1.35, 6.86, 2.91], [9.99, 7.2, 0.21], [8.85, 5.1, 1.77], [0.97, 9.05, 2.08], [3.66, 7.26, 6.35], [4.17, 2.88, 1.98], [9.1, 8.29, 8.26], [8.77, 7.45, 2.15], [3.42, 5.11, 5.36], [9.29, 6.93, 6.27], [9.59, 2.97, 5.82]], "Ni": [[9.84, 0.64, 8.09], [4.28, 5.3, 7.78], [5.02, 3.58, 9.41], [7.65, 9.87, 3.97], [5.69, 8.02, 5.55], [7.99, 2.4, 7.53], [4.9, 1.56, 4.22], [7.8, 8.68, 6.19], [9.45, 5.8, 4.05], [0.46, 5.0, 6.95], [2.53, 0.86, 3.23], [6.52, 4.26, 7.64], [6.23, 0.55, 5.84], [5.55, 1.77, 7.78], [5.4, 9.47, 9.71], [6.8, 2.33, 3.09], [4.76, 7.66, 1.16], [7.29, 7.92, 9.79], [4.09, 1.43, 9.78], [6.34, 1.77, 0.81], [7.06, 9.28, 1.75], [1.22, 4.33, 4.71], [4.75, 0.47, 2.09], [1.32, 9.1, 9.18], [3.66, 7.66, 8.81], [4.57, 6.6, 3.83], [5.64, 8.65, 3.36], [7.4, 7.02, 4.3], [5.1, 4.03, 3.89], [3.81, 5.3, 0.61], [5.97, 5.86, 9.69], [2.18, 1.27, 8.31], [4.88, 9.38, 7.38], [1.38, 5.13, 1.12], [6.18, 4.21, 1.54], [9.18, 9.47, 0.43], [1.0, 1.17, 0.53], [1.66, 2.92, 2.39], [9.87, 3.2, 0.87], [7.77, 4.07, 9.72], [0.33, 2.95, 8.4], [3.01, 9.59, 0.77], [3.65, 1.31, 6.41], [2.36, 3.49, 7.01], [7.31, 0.05, 8.07], [8.71, 0.8, 5.97], [3.03, 2.82, 4.57], [1.31, 1.23, 5.96], [2.44, 3.19, 9.91], [2.16, 5.36, 8.85], [2.91, 4.86, 3.03], [8.47, 1.69, 9.69], [0.29, 9.06, 6.37], [7.33, 4.71, 3.66], [5.9, 7.25, 7.79], [9.34, 3.2, 3.36], [1.47, 6.74, 5.38], [9.84, 5.12, 9.31], [6.91, 2.91, 5.4], [2.52, 9.2, 7.0]]}}, "density": {"method": "The volume that VASP's r²SCAN gave after the learned potential's quench.", "known_error": "Against 31 measured amorphous metals it was 3% high on average, and its root-mean-square error in a change was 9%.", "g_per_cm3": 8.51}}